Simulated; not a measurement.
{"formula": "As2Se3", "space_group": "P2_1/c", "property": "a dopant's or impurity's charge states, levels and formation energy", "of": {"defect": "La on As's site", "site": ["As", "4e", 0.3747, 0.1973, 0.7645]}, "series": ["Guests on As's site in As2Se3 (P2_1/c)", "La on As's site in different crystals"], "results": {"r²SCAN+rVV10": {"method": {"name": "r²SCAN+rVV10 supercell at one k-point, searched from several starting structures in PBEsol, corrected for its size, and set against HSE06's band edges, with the energies of the states that are stable or nearly so from a larger supercell of 120 atoms at four k-points", "program": "VASP 6.6.1 for the supercells and the alignment of the band edges, and our DFT code for the host's permittivities, gap in HSE06 and competing phases, with our own scripts for the search, the relaxations and the size correction", "known_error": "As it's run here, against 16 measured levels of s and p elements on a site (12 in Si or Ge), this method was 0.09 eV off on average, or 7% of the gap (34% at worst), where guessing mid-gap is 31% off. That passed our mark. It gave no value for 2 more. The tests of the method as it's run here weren't blind: the calculation, and our rules for which values count, were refined after results on those cases had been seen, though nothing was fitted to them. Formation energies were checked only for 8 interstitial 3d metals in Si, and were 0.43 eV (16%) from measured ones on average, and mostly too low.", "formation_energies": "They are VASP's, all raised by 0.03 eV, which is our DFT code's difference from it on single points at a charge of 0, each with its own elements. That is because VASP's PAW files here are lighter."}, "values": {"host_band_gap_in_HSE06_eV": 2.0, "stable_charges": [2, 0], "further_charges_may_be_stable": true, "transition_levels": [{"charges": "+2/0", "above_valence_band_eV": 0.36, "below_conduction_band_eV": 1.64}], "formation_energy_with_fermi_level_at_valence_band_top_eV": {"+2": 0.47, "+1": 1.04, "0": 1.19}, "formation_energy_with_fermi_level_in_mid_gap_eV": 1.19, "growth_for_these_energies": {"favours_the_defect": "most", "chemical_potentials_from_elements_at_0_K_eV": {"La": -5.65, "As": 0.0}, "in_equilibrium_with": ["elemental As", "solid LaSe₂ from the Materials Project"]}}, "bader_charges": {"method": "Bader's partition of r²SCAN+rVV10's density in our DFT code, on VASP's structures and spins, in units of e. They are usually much smaller than formal charges.", "by_the_cell's_charge": {"+2": {"guest": 1.82, "atom_that_it_replaces": 0.55, "nearest_neighbours": [{"element": "As", "count": 1, "mean_charge": 0.4}, {"element": "Se", "count": 8, "mean_charge": -0.43, "in_the_perfect_crystal": -0.36}]}, "0": {"guest": 1.8, "atom_that_it_replaces": 0.55, "nearest_neighbours": [{"element": "As", "count": 1, "mean_charge": 0.39}, {"element": "Se", "count": 8, "mean_charge": -0.52, "in_the_perfect_crystal": -0.36}]}}}, "second_code": {"method": "Our DFT code repeated the stable states in r²SCAN+rVV10 as single points on VASP's structures and spins, with its own PAW files and its own energies of the elements. It then searched each for a lower electronic state, with the spin free and the atoms held. The structures, the band edges, any change in a larger supercell and any hydrogen-like estimate are taken from the first calculation, so those aren't checked.", "levels_above_valence_band": {"(+2/0)": {"VASP_eV": 0.36, "dft_eV": 0.37, "difference_as_percent_of_the_gap": 0.5}}, "formation_energy_from_the_elements_in_mid_gap": {"VASP_eV": -4.48, "dft_eV": -4.46, "difference_as_percent": 0.6}, "search_by_charge": {"+2": "It found no state more than 0.05 eV lower.", "0": "It found no state more than 0.05 eV lower."}}, "g0w0": {"method": "Our DFT code ran G₀W₀ from r²SCAN, without spin–orbit coupling, on the host's own cell, with a k-mesh of 4×2×2, and on the defect's closed shells, with the supercell's 60 sites and one k-point. A closed shell's quasiparticle gives the level with the atoms held, and our own code corrects that for the cell's size, taking its charge as a point. VASP's energy of the relaxation that follows is added where an electron leaves, and subtracted where one arrives. A level that takes several electrons at once is the mean of its steps. These levels weren't converged in the cell's size or checked against measurements, and a d or f level can depend strongly on the functional from which G₀W₀ starts.", "host's_gap_eV": 2.13, "levels": {"(+2/0)": {"r²SCAN+rVV10's_level_as_percent_of_HSE06's_gap": 18, "no_value_in_G₀W₀": "Some of the charge went to a band."}}}}, "HSE06": {"method": {"name": "HSE06 supercell at one k-point, with the atoms relaxed from where r²SCAN+rVV10 left them after a search in PBEsol, and corrected for its size, with r²SCAN+rVV10's changes of energy in a larger supercell of 120 atoms at four k-points", "program": "Our DFT code, after the semilocal runs in VASP 6.6.1, with our own scripts for the search, the relaxations and the size correction", "known_error": "As it's run here, against 18 measured levels of s and p elements on a site (13 in Si or Ge), this method was 0.08 eV off on average, or 9% of the gap (36% at worst), and mostly too high, where guessing mid-gap is 32% off. That passed our mark. The tests of the method as it's run here weren't blind: the calculation, and our rules for which values count, were refined after results on those cases had been seen, though nothing was fitted to them."}, "values": {"host_band_gap_eV": 2.04, "stable_charges": null, "transition_levels": [{"charges": "+2/0", "above_valence_band_eV": null, "below_conduction_band_eV": null}, {"charges": "0/-2", "above_valence_band_eV": null, "below_conduction_band_eV": null}]}}, "DD-RSH-CAM": {"method": {"name": "DD-RSH-CAM supercell at one k-point, with the atoms relaxed from where r²SCAN+rVV10 left them after a search in PBEsol, and corrected for its size, with r²SCAN+rVV10's changes of energy in a larger supercell of 120 atoms at four k-points", "program": "Our DFT code, after the semilocal runs in VASP 6.6.1, with our own scripts for the search, the relaxations and the size correction", "known_error": "As it's run here, against 16 measured levels of s and p elements on a site (13 in Si or Ge), this method was 0.10 eV off on average, or 10% of the gap (42% at worst), and mostly too high, where guessing mid-gap is 31% off. That passed our mark. It gave no value for 2 more. The tests of the method as it's run here weren't blind: the calculation, and our rules for which values count, were refined after results on those cases had been seen, though nothing was fitted to them."}, "values": {"host_band_gap_eV": 2.16, "stable_charges": null, "transition_levels": [{"charges": "+2/0", "above_valence_band_eV": null, "below_conduction_band_eV": null}, {"charges": "0/-2", "above_valence_band_eV": null, "below_conduction_band_eV": null}]}}}, "formation_energy_from_the_elements_in_mid_gap": {"about": "The guest comes from its element at 0 K, and any atom that it replaces returns to its own, so no compound limits their chemical potentials. The Fermi level is in the middle of HSE06's gap, and each method has its own lowest charge there. The elements have r²SCAN's structures and magnetic orders in each method, but for weak moments and moves worth under 0.05 eV, and any change that r²SCAN found in a larger supercell is added in each. Unless it's noted otherwise, the r²SCAN and rev-vdW-DF2 values are VASP's, shifted by our DFT code's difference from it on single points in r²SCAN. The HSE06 value comes from the same code and supercells as its levels, with no dispersion forces. The rev-vdW-DF2 value comes from single points in VASP on r²SCAN's structures and spins, at each charge within 0.5 eV of the lowest in r²SCAN. HSE06's and rev-vdW-DF2's formation energies haven't been checked against measurements.", "r²SCAN+rVV10": {"program": "VASP, shifted towards our DFT code", "charge": 0, "energy_eV": -4.46}, "HSE06": {"no_value": "It isn't settled in this method."}, "rev-vdW-DF2": {"program": "VASP, shifted towards our DFT code", "charge": 0, "energy_eV": -4.0}, "agreement": {"on_the_sign": "they agree", "spread_eV": 0.46, "spread_as_percent_of_the_mean_size": 11}}, "explaining_quantities": {"about": "These are for the first supercell, and the charges that came out stable, except those whose energy is only an estimate. Each functional relaxes from the last one's structure, and stops once it's predicted to gain under 8 meV more (16 in r²SCAN, after its first step), so distances may be a few hundredths of an Å off its own minimum, or still the last one's. One k-point can split bonds that should be equal, by as much as 6% for a soft centre in a narrow gap, and so a splitting of that size doesn't show a real distortion. A guest's move off its site may be false too. Orbitals are Kohn–Sham ones at the supercell's one k-point, which misses the band edges, and count from that functional's own valence-band top with no correction for the cell's charge, so they aren't transition levels. The nearest atoms needn't all be bonded.", "host_band_edges_on_r²SCAN+rVV10's_structure_with_the_mean_potentials_aligned": {"r²SCAN+rVV10": {"valence_band_top_eV": 0.0, "conduction_band_bottom_eV": 1.48}, "HSE06": {"valence_band_top_eV": -0.25, "conduction_band_bottom_eV": 1.75}}, "host_static_permittivity_in_r²SCAN_principal_values": [7.4, 12.0, 14.9], "r²SCAN+rVV10": {"moments_and_shares": "within VASP's atomic spheres", "nearest_atoms_of_the_replaced_atom_Å": {"Se": [2.41, 2.42, 2.44]}, "by_charge": {"+2": {"nearest_atoms_Å": {"Se": [2.95, 3.06, 3.11, 3.13, 3.15, 3.15, 3.2, 3.4], "As": [3.2]}, "guest_off_its_site_Å": 1.23, "largest_move_of_a_host_atom_Å": 0.95, "the_cell's_moment_μB": 0, "highest_filled_orbital": {"eV": -0.14, "percent_on_the_guest": 2}, "lowest_empty_orbital": {"eV": 1.43, "percent_on_the_guest": 8}}, "0": {"nearest_atoms_Å": {"Se": [2.94, 2.99, 3.01, 3.09, 3.27, 3.31, 3.32, 3.55], "As": [3.31]}, "guest_off_its_site_Å": 0.86, "largest_move_of_a_host_atom_Å": 0.36, "the_cell's_moment_μB": 0, "highest_filled_orbital": {"eV": 0.07, "percent_on_the_guest": 3}, "lowest_empty_orbital": {"eV": 1.54, "percent_on_the_guest": 3}}}}, "HSE06": {"moments_and_shares": "Hirshfeld's and Voronoi's, in our DFT code", "nearest_atoms_of_the_replaced_atom_Å": {"Se": [2.4, 2.41, 2.43]}, "by_charge": {"+2": {"is_settled": false, "nearest_atoms_Å": {"Se": [2.91, 3.05, 3.1, 3.12, 3.13, 3.17, 3.19, 3.41], "As": [3.2]}, "guest_off_its_site_Å": 1.22, "largest_move_of_a_host_atom_Å": 0.92, "the_cell's_moment_μB": 0, "highest_filled_orbital": {"eV": -0.17, "percent_on_the_guest": 1}, "lowest_empty_orbital": {"eV": 1.99, "percent_on_the_guest": 6}}, "0": {"is_settled": false, "nearest_atoms_Å": {"Se": [2.89, 2.94, 2.95, 3.1, 3.29, 3.31, 3.32, 3.58], "As": [3.31]}, "guest_off_its_site_Å": 0.83, "largest_move_of_a_host_atom_Å": 0.33, "the_cell's_moment_μB": 0, "highest_filled_orbital": {"eV": 0.06, "percent_on_the_guest": 2}, "lowest_empty_orbital": {"eV": 2.12, "percent_on_the_guest": 2}}, "-2": {"is_settled": false, "nearest_atoms_Å": {"Se": [2.94, 2.95, 2.99, 3.08, 3.13, 3.24, 3.29], "As": [3.22]}, "largest_move_of_a_host_atom_Å": 0.51, "the_cell's_moment_μB": 0, "highest_filled_orbital": {"eV": 1.22, "percent_on_the_guest": 1}, "lowest_empty_orbital": {"eV": 2.08, "percent_on_the_guest": 1}}}}, "DD-RSH-CAM": {"moments_and_shares": "Hirshfeld's and Voronoi's, in our DFT code", "nearest_atoms_of_the_replaced_atom_Å": {"Se": [2.4, 2.41, 2.43]}, "by_charge": {"+2": {"is_settled": false, "nearest_atoms_Å": {"Se": [2.92, 3.06, 3.1, 3.12, 3.13, 3.17, 3.19, 3.41], "As": [3.2]}, "guest_off_its_site_Å": 1.23, "largest_move_of_a_host_atom_Å": 0.93, "the_cell's_moment_μB": 0, "highest_filled_orbital": {"eV": -0.17, "percent_on_the_guest": 1}, "lowest_empty_orbital": {"eV": 2.12, "percent_on_the_guest": 7}}, "0": {"is_settled": false, "nearest_atoms_Å": {"Se": [2.9, 2.95, 2.96, 3.1, 3.28, 3.31, 3.33, 3.58], "As": [3.31]}, "guest_off_its_site_Å": 0.85, "largest_move_of_a_host_atom_Å": 0.34, "the_cell's_moment_μB": 0, "highest_filled_orbital": {"eV": 0.05, "percent_on_the_guest": 2}, "lowest_empty_orbital": {"eV": 2.25, "percent_on_the_guest": 2}}, "-2": {"is_settled": false, "nearest_atoms_Å": {"Se": [2.94, 2.96, 3.0, 3.09, 3.14, 3.24, 3.29], "As": [3.21]}, "largest_move_of_a_host_atom_Å": 0.5, "the_cell's_moment_μB": 0, "highest_filled_orbital": {"eV": 1.21, "percent_on_the_guest": 1}, "lowest_empty_orbital": {"eV": 2.21, "percent_on_the_guest": 1}}}}}, "structure": {"host": {"relaxed_in": "r²SCAN+rVV10", "relaxed_by": "our DFT code", "cell": {"a": 4.322, "b": 9.996, "c": 12.807, "beta": 109.2}, "sites": [["As", "4e", 0.108, 0.1757, 0.4892], ["As", "4e", 0.3747, 0.1973, 0.7645], ["Se", "4e", 0.1281, 0.6193, 0.5974], ["Se", "4e", 0.3178, 0.0911, 0.3468], ["Se", "4e", 0.4401, 0.702, 0.3782]], "starting_structure": "a measured one from the Crystallography Open Database"}, "defect_in_r²SCAN+rVV10": {"supercell_vectors_Å": [[0.0, 9.996, 0.0], [0.104, 0.0, 12.094], [12.967, 0.0, 0.006]], "the_16_nearest_atoms_from_the_guest_by_charge_Å": {"+2": [["Se", 1.95, 1.76, -1.34], ["Se", 1.71, 1.08, 2.29], ["Se", -2.09, -2.01, -1.13], ["Se", 2.34, -1.88, -0.89], ["Se", -2.31, 0.11, 2.14], ["Se", 0.16, 2.72, 1.59], ["Se", -2.27, 1.88, -1.24], ["As", 0.68, 0.75, -3.04], ["Se", 0.26, -2.94, 1.69], ["As", -3.85, 1.0, 0.43], ["As", -0.42, -2.95, -2.73], ["As", -1.63, 2.16, 3.26], ["As", 1.78, -4.03, 0.06], ["As", -3.8, 0.71, -2.88], ["Se", -0.12, 2.79, -3.96], ["As", -2.65, -4.06, 0.06]], "0": [["Se", 2.32, -0.19, 1.78], ["Se", 1.92, 1.63, -1.62], ["Se", -0.06, 2.76, 1.21], ["Se", -2.44, -0.04, 1.89], ["Se", -2.11, -2.14, -1.28], ["Se", 2.2, -2.19, -1.13], ["As", 0.59, 0.52, -3.21], ["Se", -2.41, 1.73, -1.51], ["Se", 0.14, -3.22, 1.51], ["As", -1.57, 2.05, 2.88], ["As", -3.97, 0.81, 0.16], ["As", 2.61, 1.88, 2.81], ["As", -0.52, -3.09, -2.95], ["Se", -0.22, 0.76, 4.49], ["As", 1.59, -4.32, -0.15], ["As", 4.77, 0.76, 0.17]]}}}, "notes": {"on all the methods": ["Charges from +2 to −2 were calculated, in a supercell of 60 atoms whose images lie 10.0 Å apart. There, at one mean-value k-point, away from Γ, VASP relaxed 82 defect structures with PBEsol, and then, with r²SCAN+rVV10, the best at each charge that the defect held. A relaxation stops, often at its first step in the second functional, once it is predicted to gain under 4 meV more in the first or 8 meV in the second (16 after its first step), and that gain is counted. One that runs out of steps may have up to 50 meV left. The size correction (after Kumagai and Oba) uses a static permittivity of 7.4 to 14.9 by axis. Of the structures in PBEsol, 40 began from random distortions on the reported site, at charges of +2, +1, 0 and −2, and six of these came to no usable end. Where PBEsol left other forms near the best there, the lowest few were relaxed in r²SCAN+rVV10 too. That stage, with its finds carried to nearby charges, lowered the first supercell's own state by 0.19 eV at +1. Each of two sites of As had its own search through the charges. The numbers here are for the site As2, on which the defect costs least in r²SCAN+rVV10, to within 0.1 eV, in mid-gap.", "The levels on the other site are only for information, and are from r²SCAN+rVV10's energies in the first supercell, counted from HSE06's valence-band top. On As1 it costs 0.02 eV more in mid-gap, and has (+2/+1) at 0.19 eV; (+1/0) at 0.24 eV; (0/−1) at 1.60 eV.", "An electron that might trap itself beside it wasn't sought.", "This La has no valence electron left to give once the defect's charge is 0, so at +2 the further holes are on the host's atoms.", "Only the nearest neighbours are listed, so longer bonds may be left out.", "An element's sites are numbered in the order in which the structure lists them.", "Every value leaves out spin–orbit coupling, which in r²SCAN+rVV10 hardly changes the host's gap.", "The host was relaxed with its symmetry kept. On a coarser k-mesh that both codes took, VASP's gap with the supercell's PAW files differs from our DFT code's in HSE06 by −0.006 eV (−0.3%), and in DD-RSH-CAM by +0.011 eV (+0.5%).", "DD-RSH-CAM's share of exact exchange comes from the electronic permittivity in r²SCAN, and wasn't made self-consistent. Fitted to the screening in the random-phase approximation on r²SCAN's bands, its inverse range is 1.20 Å⁻¹.", "The search can still miss a lower structure. In 91 settled defects of a random sample, twelve further random starting structures at each charge that they held lowered the least energy at some Fermi level by over 0.1 eV in 11, in r²SCAN's first supercell. The median of those falls was 0.4 eV (17% of the gap), and the largest 1.9 eV. Counting unstable charges too, 27 of 424 states fell by over 0.1 eV. This record's values include no such further random structures.", "At a charge of +1, the stage with random starts replaced the search's earlier state, for a gain of under 0.5 eV. That earlier state didn't go on to any larger supercell or hybrid, where it could be the lower. ", "To scale any error here, 0.1 eV is 5% of this crystal's gap in HSE06. The tests and other runs of ours that the methods' notes cite mostly used earlier builds of the programs."], "on r²SCAN+rVV10": ["Aligned by the mean electrostatic potential, HSE06's valence-band top lies 0.25 eV below r²SCAN+rVV10's, and its conduction-band bottom 0.26 eV above r²SCAN+rVV10's, whose gap is 1.48 eV with the supercell's settings. Unless it is said below, a deep level stays put while those edges move, so its depth changes by that edge's shift.", "With r²SCAN+rVV10, VASP also relaxed the states that are stable or nearly so in a larger supercell, of 120 atoms whose images lie 15.7 Å apart, and corrected them likewise. That changed their energies by +0.05 eV at +2, +0.05 eV at +1 and +0.02 eV at 0. In that cell they and the perfect crystal were last relaxed with four k-points in place of one, which by itself changed their energies by up to 0.03 eV. The results include those changes, while the structures and the relaxation that follows a capture are the first cell's. Any other charge takes the change of the nearest one that was repeated. Counting from the valence-band top, the first cell alone gave (+2/0) at 0.38 eV.", "The level (+2/0) takes more than one electron at once (negative U), and there the charge +1 lies 0.21 eV higher. It isn't clear whether one of its orbitals shifts with a band edge from r²SCAN to HSE06, which leaves its acceptor level unsettled.", "At a charge of 0, it has 8 Se at 2.94 to 3.55 Å and 1 As at 3.31 Å, where As had 3 Se at 2.41 to 2.44 Å and 1 As at 3.34 Å, and lies 0.9 Å off the site. At a charge of +2, it has 8 Se at 2.95 to 3.40 Å and 1 As at 3.20 Å, where As had 4 Se at 2.41 to 3.32 Å and 1 As at 3.34 Å, and lies 1.2 Å off the site, and one Se atom has moved 1.0 Å off its site, and two Se have formed a bond of 2.36 Å.", "At a charge of +2 the defect can capture an electron from the conduction-band bottom, which frees 1.43 eV. Its luminescence isn't settled, since with the atoms held the charge of +1 didn't stay on the defect, so these numbers are only for information. The atoms then move, by 9.2 amu^½ Å in mass-weighted distance, and give 0.81 eV to phonons, so the emission peaks at 0.62 eV. Of that relaxation, 0.06 eV is the correction for the cell's size, mostly for the ions' polarisation beyond it. The motion and its forces are only those within the cell. By the forces that set off that motion, the phonons' mean energy is 8 meV, and so the Huang–Rhys factor is 97. That makes the band 0.19 eV wide at half its height in the cold, and 0.48 eV at 300 K. The two states' parabolas cross 0.12 eV up, which is the classical barrier to capture without light. Any error in HSE06's gap passes into these energies. This capture is at the level (+2/+1), 0.57 eV above the valence-band top and 1.43 eV below the conduction-band bottom. That isn't among the levels above, since the state at a charge of +1 misses being stable by 0.21 eV where it comes nearest. In that state, with one unpaired electron and 78% of the atoms' spin on two Se, it has 8 Se at 2.97 to 3.43 Å and 1 As at 3.24 Å, where As had 4 Se at 2.41 to 3.32 Å and 1 As at 3.34 Å, and lies 1.1 Å off the site.", "Where La has a partly filled d or f shell, its levels are less sure, since r²SCAN misplaces such a shell.", "These further numbers aren't settled. A state at a charge of −2 isn't counted, since a carrier is too loosely held for this method to be trusted on its energy. If it is counted, then by r²SCAN+rVV10's own states, at +2, +1, 0 and −2, (0/−2) lies 0.00 eV below the conduction-band bottom. A carrier in a wide orbital is counted from its band edge there, and moves with it from r²SCAN to HSE06. The energy of so spread an electron depends on the cell. At its one k-point, the perfect crystal's lowest empty level lies 0.10 eV above the conduction-band bottom.", "The chemical potentials rest on energies at 0 K in r²SCAN+rVV10, by our DFT code, of the elements, the host and any competing phases, each relaxed within its symmetry and searched for lower magnetic states in small cells. Those phases were picked from lists of known and predicted crystals by earlier calculations and learned potentials' estimates, so one may have been missed. Unmeasured cells that seem to be only the host with a little of the guest weren't counted."], "on HSE06": ["Our DFT code then relaxed the perfect cell and four of the defect's structures in HSE06, on the same lattice but without dispersion forces. The perfect cell's atoms moved by up to 0.03 Å, which gained 0.11 eV, and the defect's structures were given the same moves beforehand. The valence-band top and the gap of 2.04 eV are HSE06's by our DFT code for the crystal's own cell, whose atoms were relaxed likewise, but on a k-mesh and with its symmetry kept. That widened the gap by 0.04 eV.", "At each structure's end our DFT code searched for a lower electronic state, with the net spin free. The atoms were held in that search, so it can miss a state that is lower only once they have moved. For the states that count it found none more than 0.03 eV lower.", "With r²SCAN+rVV10, VASP also relaxed the states that are stable or nearly so in a larger supercell, of 120 atoms whose images lie 15.7 Å apart, and corrected them likewise. That changed their energies by +0.05 eV at +2, +0.05 eV at +1 and +0.02 eV at 0. In that cell they and the perfect crystal were last relaxed with four k-points in place of one, which by itself changed their energies by up to 0.03 eV. HSE06 wasn't run in that cell, and its energies at those charges are given the same changes. Any other charge takes the change of the nearest one that was repeated.", "As the Fermi level rises through the gap, the defect's charge seems to go from +2 to 0, then −2. (+2/0) isn't settled, and came out 0.49 eV above the valence-band top and 1.55 eV below the conduction-band bottom. It takes more than one electron at once (negative U), and there the charge +1 lies 0.27 eV higher. (0/−2) isn't settled: at a charge of −1, no state was found that holds its hole, but with a calculated band mass of 0.7 free-electron masses that would be bound too tightly for a hydrogen-like model. Whatever that state's energy, the charges 0 and −2 cross 1.87 eV above the valence-band top and 0.17 eV below the conduction-band bottom. The charge of 0 may not be stable at all, since the state at a charge of −1 may lie lower.", "Counting from the valence-band top, the study from r²SCAN+rVV10's energies, in HSE06's gap of 2.00 eV on r²SCAN's structure, has (+2/0) at 0.36 eV.", "At a charge of 0, it has 7 Se at 2.89 to 3.32 Å and 1 As at 3.31 Å, where As had 3 Se at 2.40 to 2.43 Å and 1 As at 3.35 Å, and lies 0.8 Å off the site. At a charge of +2, it has 8 Se at 2.91 to 3.41 Å and 1 As at 3.20 Å, where As had 4 Se at 2.40 to 3.30 Å and 1 As at 3.35 Å, and lies 1.2 Å off the site, and one Se atom has moved 0.9 Å off its site, and two Se have formed a bond of 2.34 Å. At a charge of −2, it has 7 Se at 2.94 to 3.29 Å and 1 As at 3.22 Å, where As had 3 Se at 2.40 to 2.43 Å and 1 As at 3.35 Å, and lies 0.8 Å off the site.", "The defect's own relaxation in HSE06 gained 0.02 eV at +2, 0.03 eV at +1, 0.03 eV at 0 and 0.07 eV at −2.", "The following capture's numbers are only for information, and aren't settled, since one of its two states isn't counted as stable. At a charge of +2 the defect can capture an electron from the conduction-band bottom, which frees 1.27 eV. The atoms then move, by 8.4 amu^½ Å in mass-weighted distance, and give 0.82 eV to phonons, so the emission peaks at 0.45 eV. Of that relaxation, 0.06 eV is the correction for the cell's size, mostly for the ions' polarisation beyond it. The motion and its forces are only those within the cell. By the forces that set off that motion, the phonons' mean energy is 8 meV, and so the Huang–Rhys factor is 97. That makes the band 0.20 eV wide at half its height in the cold, and 0.49 eV at 300 K. The two states' parabolas cross 0.06 eV up, which is the classical barrier to capture without light. Any error in HSE06's gap passes into these energies. This capture is at the level (+2/+1), 0.76 eV above the valence-band top and 1.27 eV below the conduction-band bottom. That isn't among the levels above, since the state at a charge of +1 misses being stable by 0.27 eV where it comes nearest. In that state, with one unpaired electron and 78% of the atoms' spin on two Se, it has 8 Se at 2.93 to 3.48 Å and 1 As at 3.23 Å, where As had 4 Se at 2.40 to 3.30 Å and 1 As at 3.35 Å, and lies 1.1 Å off the site.", "Where La has a partly filled d or f shell, its levels are less sure, since its starting structures and spins come from semilocal functionals, and a hybrid too can misplace such a shell.", "This La has its usual valence at a charge of 0, so at −2 the last electrons may be trapped on the host's atoms beside it."], "on DD-RSH-CAM": ["Our DFT code then relaxed the perfect cell and four of the defect's structures in DD-RSH-CAM, on the same lattice but without dispersion forces. The perfect cell's atoms moved by up to 0.03 Å, which gained 0.12 eV, and the defect's structures were given the same moves beforehand. The valence-band top and the gap of 2.16 eV are DD-RSH-CAM's by our DFT code for the crystal's own cell, whose atoms were relaxed likewise, but on a k-mesh and with its symmetry kept. That widened the gap by 0.04 eV. DD-RSH-CAM's share of exact exchange falls from 100% at short range to 11% at long range, which is the inverse of the crystal's electronic permittivity, and is half way between at 0.4 Å.", "At each structure's end our DFT code searched for a lower electronic state, with the net spin free. The atoms were held in that search, so it can miss a state that is lower only once they have moved. For the states that count it found none more than 0.03 eV lower.", "With r²SCAN+rVV10, VASP also relaxed the states that are stable or nearly so in a larger supercell, of 120 atoms whose images lie 15.7 Å apart, and corrected them likewise. That changed their energies by +0.05 eV at +2, +0.05 eV at +1 and +0.02 eV at 0. In that cell they and the perfect crystal were last relaxed with four k-points in place of one, which by itself changed their energies by up to 0.03 eV. DD-RSH-CAM wasn't run in that cell, and its energies at those charges are given the same changes. Any other charge takes the change of the nearest one that was repeated.", "As the Fermi level rises through the gap, the defect's charge seems to go from +2 to 0, then −2. (+2/0) isn't settled, and came out 0.56 eV above the valence-band top and 1.60 eV below the conduction-band bottom. It takes more than one electron at once (negative U), and there the charge +1 lies 0.27 eV higher. (0/−2) isn't settled: at a charge of −1, no state was found that holds its hole, but with a calculated band mass of 0.7 free-electron masses that would be bound too tightly for a hydrogen-like model. Whatever that state's energy, the charges 0 and −2 cross 1.93 eV above the valence-band top and 0.23 eV below the conduction-band bottom. The charge of 0 may not be stable at all, since the state at a charge of −1 may lie lower.", "Counting from the valence-band top, the study from r²SCAN+rVV10's energies, in HSE06's gap of 2.0 eV, has (+2/0) at 0.36 eV. That puts (+2/0) 1.64 eV below HSE06's conduction-band bottom.", "At a charge of 0, it has 7 Se at 2.90 to 3.33 Å and 1 As at 3.31 Å, where As had 3 Se at 2.39 to 2.43 Å and 1 As at 3.35 Å, and lies 0.8 Å off the site. At a charge of +2, it has 8 Se at 2.92 to 3.41 Å and 1 As at 3.20 Å, where As had 4 Se at 2.39 to 3.30 Å and 1 As at 3.35 Å, and lies 1.2 Å off the site, and one Se atom has moved 0.9 Å off its site, and two Se have formed a bond of 2.34 Å. At a charge of −2, it has 7 Se at 2.94 to 3.29 Å and 1 As at 3.21 Å, where As had 3 Se at 2.39 to 2.43 Å and 1 As at 3.35 Å, and lies 0.8 Å off the site.", "The defect's own relaxation in DD-RSH-CAM gained 0.02 eV at +2, 0.02 eV at +1, 0.02 eV at 0 and 0.07 eV at −2.", "The following capture's numbers are only for information, and aren't settled, since one of its two states isn't counted as stable. At a charge of +2 the defect can capture an electron from the conduction-band bottom, which frees 1.33 eV. The atoms then move, by 8.5 amu^½ Å in mass-weighted distance, and give 0.80 eV to phonons, so the emission peaks at 0.53 eV. Of that relaxation, 0.06 eV is the correction for the cell's size, mostly for the ions' polarisation beyond it. The motion and its forces are only those within the cell. By the forces that set off that motion, the phonons' mean energy is 8 meV, and so the Huang–Rhys factor is 95. That makes the band 0.19 eV wide at half its height in the cold, and 0.48 eV at 300 K. The two states' parabolas cross 0.09 eV up, which is the classical barrier to capture without light. Any error in DD-RSH-CAM's gap passes into these energies. This capture is at the level (+2/+1), 0.83 eV above the valence-band top and 1.33 eV below the conduction-band bottom. That isn't among the levels above, since the state at a charge of +1 misses being stable by 0.27 eV where it comes nearest. In that state, with one unpaired electron and 79% of the atoms' spin on two Se, it has 8 Se at 2.94 to 3.47 Å and 1 As at 3.23 Å, where As had 4 Se at 2.39 to 3.30 Å and 1 As at 3.35 Å, and lies 1.1 Å off the site.", "Where La has a partly filled d or f shell, its levels are less sure, since its starting structures and spins come from semilocal functionals, and a hybrid too can misplace such a shell.", "This La has its usual valence at a charge of 0, so at −2 the last electrons may be trapped on the host's atoms beside it."]}, "run_times": ["HSE06 single point, with a search for lower states, in our DFT code, 2 runs (60 atoms): 222 to 325 s each on 8 vCPUs (AMD EPYC).", "HSE06 relaxation, with a search for lower states, in our DFT code (60 atoms): 16 s on one H200.", "HSE06 band edges of the host in our DFT code (20 atoms): 18 s on 16 vCPUs (AMD EPYC).", "HSE06 relaxation of the host's own cell in our DFT code (20 atoms): 133 s on 8 vCPUs (Intel Xeon).", "HSE06 band edges of the host in our DFT code (20 atoms): 52 s on 8 vCPUs (AMD EPYC).", "HSE06 relaxation, with a search for lower states, in our DFT code, 4 runs (60 atoms): 436 to 1,082 s each on 8 vCPUs (AMD EPYC, Intel Xeon).", "DD-RSH-CAM single point, with a search for lower states, in our DFT code, 2 runs (60 atoms): 384 to 930 s each on 8 vCPUs (AMD EPYC, Intel Xeon).", "DD-RSH-CAM relaxation, with a search for lower states, in our DFT code, 5 runs (60 atoms): 313 to 1,874 s each on 8 vCPUs (AMD EPYC, Intel Xeon).", "DD-RSH-CAM band edges of the host in our DFT code (20 atoms): 24 s on 16 vCPUs (AMD EPYC).", "DD-RSH-CAM relaxation of the host's own cell in our DFT code (20 atoms): 84 s on 8 vCPUs (AMD EPYC).", "DD-RSH-CAM band edges of the host in our DFT code (20 atoms): 127 s on 8 vCPUs (Intel Xeon).", "HSE06 single point of a reference in our DFT code, 2 runs (2 to 4 atoms): 28 to 62 s each on 8 vCPUs (AMD EPYC).", "r²SCAN+rVV10 single point, with a search for lower states, in our DFT code, 3 runs (60 atoms): 78 to 242 s each on 8 vCPUs (AMD EPYC, Intel Xeon).", "r²SCAN+rVV10 single point of a reference in our DFT code, 2 runs (2 to 4 atoms): 6 to 7 s each on 8 vCPUs (AMD EPYC, Intel Xeon).", "G₀W₀ of the host in our DFT code (20 atoms): 68 s on 16 vCPUs (Intel Xeon).", "G₀W₀ of a doped supercell in our DFT code, 2 runs (60 atoms): 92 to 397 s each on 16 vCPUs (Intel Xeon)."]}